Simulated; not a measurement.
{"formula": "Zr2Au4Zn3", "space_group": "C2/m", "property": "Bader charges", "method": {"name": "r²SCAN, with Bader's analysis of the density", "program": "our DFT code", "known_error": "In our tests on over 100 crystals, our DFT code's and VASP's mean charges of an element differed by 0.01 e in the median, and by about 0.3 e at most, in perchlorates, where our DFT code's match a calculation with all the electrons."}, "notes": ["Sites are numbered by element in the order of the structure's list, and are given only where an element's atoms differ by 0.05 e or more.", "A Bader charge is not an oxidation state: in a salt it's usually smaller, and in an alloy it also counts how the atoms share the space.", "Our own script averages the atoms' charges, and gives any maximum of the density on a bond between two like atoms of a non-metal or metalloid to those atoms.", "Electrons between the atoms, as in an electride, count as an atom's unless the density has a maximum there.", "The values leave out spin–orbit coupling."], "structure": {"cell": {"a": 8.248, "b": 4.524, "c": 8.578, "beta": 99.53}, "sites": [["Zr", "4i", 0.302, 0, 0.7558], ["Au", "4i", 0.0573, 0, 0.3565], ["Au", "4i", 0.347, 0, 0.0856], ["Zn", "2a", 0, 0, 0], ["Zn", "4i", 0.3775, 0, 0.4023]], "relaxed_in": "r²SCAN", "starting_structure": "a calculated one from the Alexandria database"}, "values": {"mean_charges_e": {"Zr": 1.75, "Au": -1.05, "Zn": 0.23}, "charges_of_unlike_sites_e": {"Au1": -1.11, "Au2": -0.98, "Zn1": 0.5, "Zn2": 0.09}, "mean_basin_volumes_Å3": {"Zr": 13.9, "Au": 22.4, "Zn": 13.5}}, "ground_state": {"method": "r²SCAN", "program": "our DFT code", "energy_above_hull_meV_per_atom": 57, "magnetic_order": "none"}, "run_times": {"this_property": ["Our DFT code, r²SCAN single point with Bader charges (9 atoms, 576 k-points): 15 s on 16 vCPUs (AMD EPYC)."]}}